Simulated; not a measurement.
{"case": "S in place of Si at the interface of SiO₂ on Si(001), graded model", "method": "The results below are calculated by density functional theory, and not measured. Each follows the name of its functional. The learned potential PET-MAD relaxed 278 starting structures. From its lowest, undistorted sites and displacements of the best, r²SCAN in our DFT code (PAW, 500 eV, Gaussian smearing of 0.1 eV) relaxed 45 to 0.02 eV/Å on a shifted 3×3 k-mesh, and gave the listed sites' values on 6×6. The slab has a dipole correction. Its two ends are held, at the distance that PET-MAD's relaxation or else the clean cell gave, unless r²SCAN's stress across it was over 0.3 GPa and so reset that. HSE06, also in our DFT code, ran on the whole cell at r²SCAN's structures. Its value is its difference from r²SCAN on 3×3, added to r²SCAN's. Taking that on 2×2 instead moves the energies and shifts that are given by up to 0.01 eV. For the lower density, only each region's lowest site, and any undistorted rival of a distorted one, were relaxed again by r²SCAN in a wider cell, with spin where they had it and values on 2×2. The meshes leave a change of under about 0.03 eV between the densities unresolved. A site has spin only where a moment is given. Nothing has spin–orbit coupling.", "check_against_measurements": "This method failed its check against measurements: at Si/SiO₂, r²SCAN missed six segregation energies from silicon's interior by 0.46 eV (root mean square), binding all five donors and acceptors 0.4 to 0.5 eV too weakly, and HSE06 did no better. Four energies that involve the oxide's interior put the dopant 2.5 to 4.6 eV too high there, and five potential steps missed measured changes in the band offset, mostly at unknown densities of dopant, by 1.06 eV, against 0.64 eV for guessing no change. No measurement tested the offsets themselves, which site is lowest, or any interface but SiO₂ on Si and on SiC.", "numerical_checks": "In 13 cases at insulators, r²SCAN single points in VASP came within 0.06 eV of our DFT code's for one segregation energy each and any shift, and a finer k-mesh moved those by up to 0.03 eV. A longer search found one lower site for that energy, of N by 0.18 eV, and a form of Se in Si that only a dense sheet can take.", "limits": "This is one ordered interface at 0 K, with one dopant atom in each cell. It has no steps, dislocations, vacancies, clusters or second phases, which can dominate a real sample, and nothing tests whether so much of the dopant would dissolve.", "interface": "Calculated figures here are r²SCAN's, unless another method is named. The slab has 30 Å of Si(001), at r²SCAN's lattice constant (a = 5.444 Å), under 15 Å of SiO₂. The oxide is one small network of SiO₄ tetrahedra, of about 2.1 g/cm³ on average, which stands in for the glass but repeats with the cell. The middle of its widest cage is about 3.1 Å from the nearest atom. No bond dangles, and hydrogen closes both outer faces. The cell has four Si atoms that bond both to O and to the semiconductor, with which they are counted. They lie over 2.4 Å of height, and of them one has one O neighbour, two have two O neighbours and one has three O neighbours. One O atom bridges two of them. It is from 256 networks that were annealed by switching bonds under a model of springs. Of the denser ones with this bonding, the learned potential PET-MAD picked and annealed four of low energy, and r²SCAN's energies chose among those. A real interface has many local structures, and this is only one. It was relaxed in r²SCAN with its top free, and its outer atoms at both ends are held from then on. Two dozen coolings of 3 ps with PET-MAD, which began at 700 to 1900 K, all returned to it.", "definitions": "The segregation energy is that of the cell with S on the lowest site found at the interface, less that with it on the lowest found in one side's interior, both in place of Si. It is negative where the dopant prefers the interface, which reaches from about 4.2 Å under the boundary to 3.5 Å over it. The boundary is the height at which Si, below, meets SiO₂. The energies in sites count from that lowest site at the interface. Every cell is neutral and has one dopant, so in an interior too the dopants form a sheet. Its carriers can pass to the other side, 1 to 2 nm away, so that reference isn't a bulk crystal's at a set Fermi level. The shift, or potential step, is the rise that the dopant gives to the bands of SiO₂ against those of Si, from the electrostatic potential at each side's deep atoms. S was also tried in place of O or as an interstitial, with DFT only where the potential put that near the lowest. Sites that replace different atoms are compared at the chemical potentials that the crystals Si and SiO₂ set, which is the oxygen-poor limit, with silica or germania in the quartz form.", "warnings": ["Some of these results are doubtful; see the notes after them."], "dopant_density_in_1e14_per_cm2": 1.69, "segregation_energy_eV": {"from the interior of Si": {"r2SCAN": null, "HSE06": null}, "from the interior of SiO₂": {"r2SCAN": null, "HSE06": null}}, "potential_step_eV": {"r2SCAN": null, "HSE06": null}, "lowest_site_at_the_interface": {"relaxed_in": "r2SCAN", "place": "the second atomic layer of Si", "sort": "in place of Si", "height_over_the_boundary_A": -0.8, "neighbours": "2 Si at 2.14 to 2.19 Å", "replaces_atom": 108, "moved_off_that_site_A": 0.5, "an_atom_beside_it_bonds_to_one_beside_its_copy_in_the_next_cell": true, "largest_move_of_another_atom_A": 0.9}, "partition_energy_eV": {"inside SiO₂ less inside Si": {"r2SCAN": null, "HSE06": null}}, "at_a_lower_density_in_r2SCAN": {"dopant_density_in_1e14_per_cm2": 0.42, "segregation_energy_eV": {"from the interior of Si": -0.44, "from the interior of SiO₂": null}, "potential_step_eV": 0.0, "neighbours_at_the_interface": "3 Si at 2.25 to 2.32 Å"}, "over_all_sorts_of_site_in_r2SCAN": {"lowest_sort": {"at the interface": "in place of O", "inside Si": "in place of Si"}, "segregation_energy_eV": {"from the interior of Si": -2.53}, "potential_step_eV": 0.02}, "sites": [{"relaxed_in": "r2SCAN", "place": "the interior of Si", "sort": "in place of Si", "height_over_the_boundary_A": -14.7, "neighbours": "4 Si at 2.46 to 2.47 Å", "replaces_atom": 41, "counts_as_the_interface": false, "energy_eV": {"r2SCAN": 1.06, "HSE06": 1.24}}, {"relaxed_in": "r2SCAN", "place": "the sixth atomic layer of Si", "sort": "in place of Si", "height_over_the_boundary_A": -7.9, "neighbours": "4 Si at 2.39 to 2.56 Å", "replaces_atom": 22, "counts_as_the_interface": false, "energy_eV": {"r2SCAN": 1.07}, "raises_the_upper_ends_levels_against_the_lowers_by_eV": {"r2SCAN": -0.16}}, {"relaxed_in": "r2SCAN", "place": "the third atomic layer of Si", "sort": "in place of Si", "height_over_the_boundary_A": -4.1, "neighbours": "2 Si at 2.22 to 2.23 Å", "replaces_atom": 9, "an_atom_beside_it_bonds_to_one_beside_its_copy_in_the_next_cell": true, "largest_move_of_another_atom_A": 0.9, "counts_as_the_interface": true, "energy_eV": {"r2SCAN": 0.65}, "potential_step_eV": {"r2SCAN": null}}, {"relaxed_in": "r2SCAN", "place": "the second atomic layer of Si", "sort": "in place of Si", "height_over_the_boundary_A": -2.8, "neighbours": "3 Si at 2.28 to 2.34 Å", "replaces_atom": 7, "counts_as_the_interface": true, "energy_eV": {"r2SCAN": 0.63}, "potential_step_eV": {"r2SCAN": 0.21}}, {"relaxed_in": "r2SCAN", "place": "the second atomic layer of Si", "sort": "in place of Si", "height_over_the_boundary_A": -2.2, "neighbours": "2 Si at 2.20 Å", "replaces_atom": 6, "an_atom_beside_it_bonds_to_one_beside_its_copy_in_the_next_cell": true, "largest_move_of_another_atom_A": 0.9, "counts_as_the_interface": true, "energy_eV": {"r2SCAN": 0.11}, "potential_step_eV": {"r2SCAN": null}}, {"relaxed_in": "r2SCAN", "place": "the second atomic layer of Si", "sort": "in place of Si", "height_over_the_boundary_A": -2.1, "neighbours": "2 Si at 2.21 to 2.22 Å", "replaces_atom": 8, "moved_off_that_site_A": 0.4, "an_atom_beside_it_bonds_to_one_beside_its_copy_in_the_next_cell": true, "largest_move_of_another_atom_A": 0.9, "counts_as_the_interface": true, "energy_eV": {"r2SCAN": 0.05, "HSE06": 0.08}, "potential_step_eV": {"r2SCAN": null, "HSE06": null}}, {"relaxed_in": "r2SCAN", "place": "the first atomic layer of Si", "sort": "in place of Si", "height_over_the_boundary_A": -1.2, "neighbours": "2 Si at 2.23 to 2.25 Å", "replaces_atom": 100, "moved_off_that_site_A": 1.0, "an_atom_beside_it_bonds_to_one_beside_its_copy_in_the_next_cell": true, "largest_move_of_another_atom_A": 1.3, "counts_as_the_interface": true, "energy_eV": {"r2SCAN": 0.08}, "potential_step_eV": {"r2SCAN": null}}, {"relaxed_in": "r2SCAN", "place": "the second atomic layer of Si", "sort": "in place of Si", "height_over_the_boundary_A": -0.8, "neighbours": "2 Si at 2.14 to 2.19 Å", "replaces_atom": 108, "moved_off_that_site_A": 0.5, "an_atom_beside_it_bonds_to_one_beside_its_copy_in_the_next_cell": true, "largest_move_of_another_atom_A": 0.9, "counts_as_the_interface": true, "energy_eV": {"r2SCAN": 0.0, "HSE06": 0.0}, "potential_step_eV": {"r2SCAN": null, "HSE06": null}}, {"relaxed_in": "r2SCAN", "place": "the interface", "sort": "in place of O", "height_over_the_boundary_A": 0.0, "neighbours": "2 Si at 2.11 to 2.12 Å", "replaces_atom": 162, "moved_off_that_site_A": 0.7, "counts_as_the_interface": true, "energy_eV": {"r2SCAN": -1.47, "HSE06": -1.42}, "potential_step_eV": {"r2SCAN": 0.02, "HSE06": 0.01}}, {"relaxed_in": "r2SCAN", "place": "the interface", "sort": "in place of O", "height_over_the_boundary_A": 1.7, "neighbours": "2 Si at 2.11 to 2.13 Å", "replaces_atom": 126, "moved_off_that_site_A": 0.6, "counts_as_the_interface": true, "energy_eV": {"r2SCAN": -1.45}, "potential_step_eV": {"r2SCAN": -0.04}}, {"relaxed_in": "r2SCAN", "place": "the interior of SiO₂", "sort": "in place of Si", "height_over_the_boundary_A": 6.2, "neighbours": "3 O at 1.58 to 1.65 Å", "replaces_atom": 3, "moved_off_that_site_A": 0.4, "largest_move_of_another_atom_A": 1.0, "counts_as_the_interface": false, "energy_eV": {"r2SCAN": 8.31, "HSE06": 8.2}, "raises_the_upper_ends_levels_against_the_lowers_by_eV": {"r2SCAN": -0.14}}, {"relaxed_in": "r2SCAN", "place": "the interior of SiO₂", "sort": "in place of O", "height_over_the_boundary_A": 6.6, "neighbours": "2 Si at 2.09 to 2.12 Å", "replaces_atom": 129, "moved_off_that_site_A": 0.8, "counts_as_the_interface": false, "energy_eV": {"r2SCAN": -1.26}}, {"relaxed_in": "r2SCAN", "place": "the interior of SiO₂", "sort": "in place of O", "height_over_the_boundary_A": 8.4, "neighbours": "2 Si at 2.10 to 2.11 Å", "replaces_atom": 128, "moved_off_that_site_A": 0.8, "counts_as_the_interface": false, "energy_eV": {"r2SCAN": -1.13}, "raises_the_upper_ends_levels_against_the_lowers_by_eV": {"r2SCAN": 0.13}}], "change_in_an_electrons_potential_energy": {"about": "In r²SCAN, with the dopant on that lowest site: the median over the other atoms in slices of 4 Å, against the deep atoms of Si.", "height_over_the_boundary_A": [-29, -26, -22, -17, -13, -10, -7, -2, 2, 6, 10, 14], "eV": [0.0, 0.0, 0.0, 0.0, 0.0, 0.0, -0.05, -0.2, -0.38, -0.36, -0.35, -0.35]}, "why_null": ["For r²SCAN's segregation energy from Si, HSE06's segregation energy from Si, r²SCAN's shift, HSE06's shift and a shift in sites: a site's form may exist only in a dense sheet, and no wider cell bore it out.", "For r²SCAN's segregation energy from SiO₂, HSE06's segregation energy from SiO₂, r²SCAN's partition energy, HSE06's partition energy and the lower density's energy from SiO₂: such values for the interior of SiO₂ missed measurements by 2.5 eV or more, so the calculated energies in the oxide are given only in sites."], "structures": {"about": "Cartesian positions in Å, both relaxed in r²SCAN. The doped one has the lowest site at the interface, and began from PET-MAD's relaxed structure. Atoms count from 1.", "cell": [[7.6995, 0.0, 0.0], [0.0, 7.6995, 0.0], [0.0, 0.0, 59.8779]], "boundary_z": 37.13, "held_atoms": [81, 82, 83, 84, 85, 86, 87, 88, 89, 90, 91, 92, 93, 94, 95, 96, 101, 103, 118, 119, 120, 121, 125, 127, 134, 141, 150, 156, 159], "clean": ["Si 2.568 6.388 47.371", "Si 4.030 1.431 51.737", "Si 6.597 5.967 43.542", "Si 6.561 5.600 51.780", "Si 5.787 2.005 34.659", "Si 5.857 5.680 34.618", "Si 1.823 2.038 34.635", "Si 1.973 5.717 34.680", "Si 5.777 3.834 33.173", "Si 5.808 0.004 33.382", "Si 1.896 0.014 33.392", "Si 1.933 3.883 33.189", "Si 3.851 3.862 31.847", "Si 3.850 0.024 32.026", "Si 0.005 7.698 31.972", "Si 0.009 3.863 31.849", "Si 3.856 1.898 30.569", "Si 3.845 5.834 30.579", "Si 0.018 1.902 30.561", "Si 7.693 5.812 30.549", "Si 5.783 1.913 29.209", "Si 5.764 5.813 29.202", "Si 1.937 1.907 29.198", "Si 1.928 5.809 29.204", "Si 5.772 3.861 27.868", "Si 5.777 0.014 27.820", "Si 1.929 0.007 27.816", "Si 1.933 3.859 27.865", "Si 3.853 3.858 26.494", "Si 3.854 0.010 26.463", "Si 0.002 0.010 26.465", "Si 0.002 3.861 26.503", "Si 3.851 1.941 25.117", "Si 3.854 5.776 25.119", "Si 0.001 1.944 25.123", "Si 0.002 5.775 25.122", "Si 5.777 1.939 23.759", "Si 5.778 5.777 23.758", "Si 1.925 1.939 23.759", "Si 1.927 5.778 23.760", "Si 5.777 3.857 22.392", "Si 5.778 0.008 22.403", "Si 1.926 0.008 22.404", "Si 1.927 3.858 22.393", "Si 3.852 3.857 21.034", "Si 3.852 0.007 21.042", "Si 0.002 0.007 21.040", "Si 0.002 3.857 21.033", "Si 3.852 1.929 19.677", "Si 3.851 5.783 19.677", "Si 0.002 1.930 19.676", "Si 0.002 5.783 19.676", "Si 5.776 1.929 18.315", "Si 5.776 5.781 18.315", "Si 1.927 1.929 18.315", "Si 1.927 5.781 18.315", "Si 5.776 3.855 16.956", "Si 5.776 0.005 16.953", "Si 1.927 0.005 16.953", "Si 1.927 3.855 16.956", "Si 3.851 3.854 15.594", "Si 3.851 0.004 15.593", "Si 0.001 0.004 15.593", "Si 0.001 3.854 15.595", "Si 3.851 1.929 14.233", "Si 3.851 5.778 14.233", "Si 0.001 1.929 14.233", "Si 0.001 5.778 14.233", "Si 5.776 1.928 12.872", "Si 5.776 5.777 12.872", "Si 1.926 1.928 12.872", "Si 1.926 5.777 12.872", "Si 5.775 3.852 11.512", "Si 5.775 0.002 11.512", "Si 1.926 0.002 11.512", "Si 1.926 3.852 11.512", "Si 3.850 3.850 10.153", "Si 3.850 0.000 10.153", "Si 0.001 0.000 10.153", "Si 0.001 3.850 10.153", "Si 3.850 1.925 8.796", "Si 3.850 5.775 8.796", "Si 0.000 1.925 8.796", "Si 0.000 5.775 8.796", "Si 5.775 1.925 7.435", "Si 5.775 5.775 7.435", "Si 1.925 1.925 7.435", "Si 1.925 5.775 7.435", "H 5.775 0.771 6.500", "H 5.775 3.079 6.500", "H 5.775 6.929 6.500", "H 5.775 4.621 6.500", "H 1.925 3.079 6.500", "H 1.925 0.771 6.500", "H 1.925 4.621 6.500", "H 1.925 6.929 6.500", "Si 0.177 2.586 46.601", "Si 3.782 2.265 35.870", "Si 1.968 2.787 40.351", "Si 0.054 5.089 35.896", "Si 3.562 6.149 51.914", "Si 5.222 1.011 42.719", "Si 6.892 2.528 52.227", "Si 1.234 5.495 49.870", "Si 0.532 6.769 38.531", "Si 7.414 2.028 38.225", "Si 2.135 0.528 42.471", "Si 7.648 2.681 35.967", "Si 1.035 5.633 41.309", "Si 4.875 1.760 39.806", "Si 5.565 3.366 44.715", "Si 3.322 1.233 48.821", "Si 3.211 3.492 46.707", "Si 3.588 7.570 38.010", "Si 0.654 2.492 49.526", "Si 0.760 7.583 45.197", "Si 3.961 5.340 35.943", "H 6.819 6.610 52.815", "H 3.142 5.327 53.054", "H 0.042 1.942 53.266", "H 2.922 2.355 52.011", "O 1.807 4.256 40.994", "O 3.630 0.902 42.907", "O 3.693 2.490 47.881", "O 3.697 7.689 52.402", "O 5.963 2.483 38.836", "O 7.405 2.079 50.753", "O 7.341 6.458 44.896", "O 5.580 4.763 43.894", "O 7.361 0.404 38.304", "O 3.516 2.643 39.888", "O 1.212 0.543 43.791", "O 2.082 7.198 38.421", "O 7.496 5.895 50.487", "O 1.323 6.080 48.367", "O 2.015 6.887 45.939", "O 6.767 3.418 45.792", "O 3.627 1.186 37.077", "O 0.258 6.149 39.990", "O 1.409 3.886 49.855", "O 2.456 6.091 50.737", "O 4.260 1.256 50.134", "O 0.161 1.038 46.144", "O 1.773 1.347 49.299", "O 3.419 5.029 47.173", "O 0.106 5.670 37.434", "O 1.650 3.222 46.357", "O 7.663 5.383 42.481", "O 4.461 0.262 39.309", "O 5.377 2.005 52.412", "O 2.099 6.760 41.785", "O 1.592 1.641 41.432", "O 5.844 7.239 42.902", "O 5.568 1.587 41.251", "O 5.809 2.067 43.785", "O 6.939 4.140 52.375", "O 3.506 7.542 48.014", "O 4.115 3.218 45.406", "O 4.997 5.633 51.344", "O 0.955 2.624 39.094", "O 4.197 6.286 37.255", "O 3.854 3.791 36.489", "O 7.491 2.657 48.172"], "doped": ["Si 2.546 6.411 47.362", "Si 4.029 1.432 51.735", "Si 6.564 6.036 43.510", "Si 6.561 5.600 51.780", "Si 5.065 1.829 34.177", "Si 5.813 5.567 34.511", "Si 2.585 1.891 34.026", "Si 1.941 5.625 34.570", "Si 5.731 3.755 33.018", "Si 5.725 -0.182 33.156", "Si 1.939 -0.171 33.140", "Si 1.977 3.860 32.977", "Si 3.866 3.858 31.594", "Si 3.841 -0.191 31.717", "Si -0.019 7.614 31.810", "Si -0.006 3.759 31.715", "Si 3.848 1.811 30.406", "Si 3.859 5.720 30.215", "Si 0.005 1.816 30.389", "Si 7.684 5.711 30.383", "Si 5.772 1.834 29.025", "Si 5.813 5.721 28.943", "Si 1.930 1.825 29.021", "Si 1.883 5.710 28.965", "Si 5.787 3.760 27.642", "Si 5.792 -0.051 27.607", "Si 1.910 -0.065 27.615", "Si 1.909 3.758 27.647", "Si 3.847 3.779 26.292", "Si 3.849 -0.063 26.269", "Si 0.003 -0.046 26.239", "Si -0.001 3.764 26.266", "Si 3.847 1.866 24.911", "Si 3.850 5.705 24.920", "Si 0.001 1.868 24.877", "Si 0.000 5.705 24.913", "Si 5.766 1.872 23.538", "Si 5.773 5.714 23.552", "Si 1.932 1.874 23.534", "Si 1.926 5.715 23.552", "Si 5.771 3.799 22.179", "Si 5.771 -0.057 22.187", "Si 1.927 -0.057 22.186", "Si 1.928 3.801 22.178", "Si 3.850 3.808 20.815", "Si 3.849 -0.050 20.821", "Si -0.001 -0.047 20.827", "Si -0.001 3.806 20.822", "Si 3.849 1.880 19.461", "Si 3.850 5.733 19.454", "Si -0.001 1.881 19.463", "Si -0.001 5.733 19.460", "Si 5.775 1.889 18.100", "Si 5.776 5.740 18.096", "Si 1.924 1.888 18.100", "Si 1.923 5.740 18.097", "Si 5.775 3.816 16.737", "Si 5.775 -0.032 16.736", "Si 1.924 -0.032 16.736", "Si 1.924 3.816 16.738", "Si 3.849 3.824 15.377", "Si 3.849 -0.025 15.375", "Si 0.000 -0.024 15.374", "Si 0.000 3.824 15.375", "Si 3.849 1.903 14.014", "Si 3.849 5.752 14.015", "Si 0.000 1.903 14.013", "Si 0.000 5.752 14.014", "Si 5.774 1.910 12.653", "Si 5.774 5.759 12.653", "Si 1.925 1.910 12.652", "Si 1.925 5.759 12.653", "Si 5.774 3.837 11.292", "Si 5.774 -0.013 11.292", "Si 1.925 -0.013 11.292", "Si 1.925 3.838 11.292", "Si 3.850 3.848 9.932", "Si 3.850 -0.002 9.932", "Si 0.000 -0.002 9.932", "Si 0.000 3.847 9.932", "Si 3.850 1.925 8.574", "Si 3.850 5.775 8.574", "Si 0.000 1.925 8.574", "Si 0.000 5.775 8.574", "Si 5.775 1.925 7.213", "Si 5.775 5.775 7.213", "Si 1.925 1.925 7.213", "Si 1.925 5.775 7.213", "H 5.775 0.771 6.279", "H 5.775 3.079 6.279", "H 5.775 6.929 6.279", "H 5.775 4.621 6.279", "H 1.925 3.079 6.279", "H 1.925 0.771 6.279", "H 1.925 4.621 6.279", "H 1.925 6.929 6.279", "Si 0.164 2.617 46.615", "Si 3.681 2.330 35.962", "Si 1.944 3.062 40.437", "Si 0.006 5.189 35.895", "Si 3.562 6.149 51.914", "Si 5.163 1.072 42.726", "Si 6.892 2.528 52.227", "Si 1.234 5.499 49.872", "Si 0.495 6.992 38.479", "Si 7.387 2.345 38.304", "Si 2.048 0.788 42.511", "S 7.677 3.034 36.303", "Si 0.969 5.895 41.222", "Si 4.817 1.841 39.811", "Si 5.575 3.405 44.706", "Si 3.315 1.252 48.809", "Si 3.208 3.511 46.697", "Si 3.539 7.639 37.988", "Si 0.650 2.510 49.528", "Si 0.719 7.641 45.217", "Si 3.917 5.379 35.861", "H 6.819 6.610 52.815", "H 3.142 5.327 53.054", "H 0.042 1.942 53.266", "H 2.922 2.355 52.011", "O 1.892 4.597 40.937", "O 3.571 1.043 42.935", "O 3.698 2.512 47.872", "O 3.697 7.689 52.402", "O 5.891 2.636 38.879", "O 7.405 2.079 50.753", "O 7.312 6.521 44.862", "O 5.606 4.784 43.857", "O 7.511 0.730 38.231", "O 3.447 2.707 39.939", "O 1.167 0.677 43.851", "O 2.097 7.153 38.494", "O 7.496 5.895 50.487", "O 1.314 6.088 48.370", "O 1.972 6.919 45.939", "O 6.772 3.458 45.788", "O 3.374 1.327 37.184", "O 0.115 6.340 39.911", "O 1.418 3.892 49.872", "O 2.456 6.091 50.737", "O 4.247 1.264 50.128", "O 0.109 1.057 46.204", "O 1.762 1.366 49.274", "O 3.396 5.053 47.156", "O -0.003 6.012 37.302", "O 1.651 3.215 46.349", "O 7.639 5.545 42.409", "O 4.487 0.347 39.235", "O 5.377 2.005 52.412", "O 1.935 7.115 41.666", "O 1.527 2.040 41.626", "O 5.726 7.279 42.918", "O 5.512 1.621 41.249", "O 5.813 2.101 43.783", "O 6.939 4.140 52.375", "O 3.492 7.563 47.998", "O 4.123 3.264 45.396", "O 4.997 5.633 51.344", "O 0.851 2.934 39.251", "O 4.150 6.451 37.086", "O 3.787 3.867 36.517", "O 7.481 2.721 48.184"]}, "notes_on_the_results": {"warnings": ["At the interface r²SCAN puts S 1.47 eV lower in place of O, so the main values aren't those of its lowest site.", "At the interface, the lowest site is a distorted one only at the higher density, and the lower density's values take an undistorted one.", "On one or more of the main sites, an atom beside S bonds to one beside its copy in the next cell. A lone dopant may not be able to take that form, so any values at the lower density are the better guide."]}, "run_times": ["r²SCAN relaxation in our DFT code, 67 runs (163 to 164 atoms): 84 to 1,005 s each on 16 vCPUs (AMD EPYC, Intel Xeon).", "search of the dopant's sites with the learned potential PET-MAD (163 atoms): 901 s on 16 vCPUs (AMD EPYC).", "r²SCAN single point in our DFT code, 31 runs (2 to 163 atoms): 4 to 375 s each on 16 vCPUs (AMD EPYC).", "HSE06 single point in our DFT code, 6 runs (163 atoms): 118 to 162 s each on 32 vCPUs (AMD EPYC).", "HSE06 single point in our DFT code, 8 runs (2 to 163 atoms): 7 to 135 s each on 16 vCPUs (AMD EPYC).", "r²SCAN relaxation in our DFT code, 5 runs (652 atoms): 544 to 3,456 s each on 60 vCPUs (AMD EPYC, Intel Xeon).", "r²SCAN single point in our DFT code, 5 runs (652 atoms): 261 to 616 s each on 32 vCPUs (AMD EPYC).", "r²SCAN band edges of a bulk crystal in our DFT code, 2 runs (2 atoms): 4 to 5 s each on 16 vCPUs (AMD EPYC).", "HSE06 band edges of a bulk crystal in our DFT code (2 atoms): 6 s on 16 vCPUs (AMD EPYC)."]}